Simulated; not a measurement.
{"formula": "LaHo3S6", "space_group": "P2_1/m", "property": "band gap under pressure", "method": {"name": "r²SCAN, from cells of slightly less and more volume with the shape and atoms relaxed, at 0 K", "program": "our DFT code", "known_error": "In our tests of r²SCAN on nine mostly stiff crystals without moments, the gap's dE/d ln V was on average 1.0 eV from the measured one and its dE/dP 7 meV per GPa, though a soft crystal's error per GPa can be many times that; none of those tests used our PAW files with 4f in the core."}, "notes": ["With 4f held in the core, the band edges are those of the other electrons, and the real crystal may have a 4f level between them.", "The remaining notes are on the crystal's structure and ground state.", "Ho is calculated as trivalent, with its 4f electrons held in the core, so their moment and levels are left out. Its PAW file is pslibrary's, regenerated with an added f projector that was set by agreement with VASP.", "The gap in r²SCAN is typically 20 to 30% too narrow, by our tests."], "structure": {"cell": {"a": 11.066, "b": 3.997, "c": 11.337, "beta": 108.82}, "sites": [["La", "2e", 0.0512, 0.25, 0.1955], ["Ho", "2e", 0.1613, 0.25, 0.588], ["Ho", "2e", 0.4451, 0.25, 0.3334], ["Ho", "2e", 0.6788, 0.25, 0.0012], ["S", "2e", 0.1211, 0.25, 0.9632], ["S", "2e", 0.393, 0.25, 0.5563], ["S", "2e", 0.478, 0.25, 0.111], ["S", "2e", 0.7298, 0.25, 0.7702], ["S", "2e", 0.8017, 0.25, 0.2513], ["S", "2e", 0.9178, 0.25, 0.5916]], "relaxed_in": "r²SCAN", "starting_structure": "a calculated one from the Materials Project"}, "values": {"gap_slope_with_pressure_meV_per_GPa": -37.2, "gap_slope_with_log_volume_eV": 2.88, "least_direct_gap_slope_with_log_volume_eV": 2.88, "hydrostatic_bulk_modulus_GPa": 77.2}, "ground_state": {"method": "r²SCAN", "program": "our DFT code", "energy_above_hull_meV_per_atom": 0, "band_gap_eV": 1.37, "magnetic_order_without_4f_moments": "none"}, "notes_on_the_results": {"notes": ["With 2% less and more volume (steps of 0.02 in ln V), and the shape and atoms relaxed, the pressure changes by +1.61 and −1.48 GPa, which is a bulk modulus of 77.2 GPa. Each 1% of volume changes a by 0.37%, b by 0.35% and c by 0.26%, and the angles too.", "The r²SCAN gap changes by −59 meV when squeezed and by +56 meV when stretched, so dE/d ln V is 2.88 eV and dE/dP is −37.2 meV per GPa.", "The gap stays direct, so the least direct gap has nearly the same slope."]}, "run_times": {"this_property": ["Our DFT code, r²SCAN relaxation in a fixed cell, 7 runs (20 atoms, 84 k-points): from 29 s (3 steps) to 48 s (4 steps) on 16 vCPUs (AMD EPYC), summing to 4.0 min.", "Our DFT code, r²SCAN single point with band energies, 3 runs (20 atoms, bands at 32 k-points): from 11 s (24 k-points) to 13 s (20 k-points) on 16 vCPUs (AMD EPYC), summing to 37 s.", "Together these used 74 vCPU-minutes."]}}